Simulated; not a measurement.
{"formula": "Ti3MoZn", "space_group": "Cmcm", "property": "orbital make-up of the electronic states", "method": {"name": "r²SCAN, with Löwdin's projections of the states", "program": "our DFT code", "known_error": "In our tests on 61 crystals, our DFT code and VASP agreed within 0.05 eV on a centre and 1 point on a share nine times in ten, but another choice of orbitals often changes a share by 10 to 60% of itself, and typically moves a centre by 0.1 eV, or by 0.3 for an early metal's d and 0.7 for a metal's p."}, "notes": ["Our DFT code projects the states on free atoms' orbitals, made orthogonal by Löwdin's method, and our own script averages over energy, so counts and shares are approximate.", "A shell's centre is the mean energy of the middle 80% of its filled states, over all its element's atoms, and its marks are the means around their 10% and 90% points. Its count includes its share of the bonds, so a formally empty shell has one too.", "In our tests against measurement (in arXiv:1505.05245 and arXiv:2007.11150), r²SCAN put the d states of Zn and Cd 1.6 to 3.2 eV too high.", "Energies are from the Fermi level, and states are counted down to −17 eV. A shell may have gaps between its marks, so its centre is a mean and needn't be a level. Weight in a distant band can pull a mark far out, and the centre too.", "Densities of states are of both spins, and are converged to about 5%, except beside narrow peaks and in dips. Those at the Fermi level are averaged over about 0.1 eV, so beside a steep edge they take in its tail.", "The rest of the states lies in shells that aren't named, such as most elements' outer s, or in no orbital, as between the atoms. Most metals' empty p shells aren't projected on, so their neighbours' counts and shares take in part of that weight."], "structure": {"cell": {"a": 4.337, "b": 16.748, "c": 4.342}, "sites": [["Ti", "4c", 0, 0.0549, 0.25], ["Ti", "4c", 0, 0.2499, 0.25], ["Ti", "4c", 0, 0.4442, 0.25], ["Mo", "4c", 0, 0.8461, 0.25], ["Zn", "4c", 0, 0.6541, 0.25]], "relaxed_in": "r²SCAN", "starting_structure": "a calculated one from the Alexandria database"}, "values": {"filled_shells": {"Ti 3d": {"electrons_per_atom": 2.9, "centre_eV": -1.23, "lower_mark_eV": -3.1, "upper_mark_eV": -0.2}, "Mo 4d": {"electrons_per_atom": 5.8, "centre_eV": -1.58, "lower_mark_eV": -3.3, "upper_mark_eV": -0.6}, "Zn 3d": {"electrons_per_atom": 9.9, "centre_eV": -7.15, "lower_mark_eV": -7.2, "upper_mark_eV": -7.1}}, "states_at_the_fermi_level_per_eV_per_atom": 0.75, "mean_states_per_eV_per_atom_in_ranges_from_the_fermi_level": {"−1.5 to 0 eV": 1.38, "−0.3 to 0 eV": 1.08, "0 to 0.3 eV": 0.56, "0 to 1.5 eV": 0.89}, "shares_at_the_fermi_level_percent": {"Ti 3d": 62, "Mo 4d": 14, "the rest": 24}, "states_at_the_fermi_level_per_eV_per_atom_of_its_element": {"Ti 3d": 0.78, "Mo 4d": 0.51, "Zn 3d": 0.018}}, "ground_state": {"method": "r²SCAN", "program": "our DFT code", "energy_above_hull_meV_per_atom": 29, "magnetic_order": "none"}, "notes_on_the_results": {"notes": ["Within 1.5 eV of the Fermi level the density of states, per eV and atom and averaged over about 0.1 eV, is highest (1.84) at +1.35 eV. Within 1.5 eV of the Fermi level it is lowest (0.28) at +0.65 eV."]}, "run_times": {"this_property": ["Our DFT code, r²SCAN single point with density of states (10 atoms, 648 k-points, 3,840-point k-mesh for the density of states): 45 s on 16 vCPUs (AMD EPYC)."]}}